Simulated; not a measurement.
{"formula": "AgGaSiS4", "space_group": "I-4", "property": "point defect", "of": {"defect": "N on S's site"}, "method": {"name": "r²SCAN supercell at one k-point, searched from several starting structures in PBEsol, corrected for its size, and set against HSE06's band edges", "program": "VASP 6.6.1, with our DFT code for the band edges and the permittivity, and pydefect 0.10.1 for the correction", "known_error": "Twenty-four acceptors' levels were 0.26 eV from measured ones on average, and mostly too deep, and localised holes were up to 0.8 eV too deep; formation energies were 0.5 eV off for Schottky and Frenkel pairs, nearly all in halides, and a like calculation of neutral oxygen vacancies was 0.8 eV off."}, "notes": ["Charges from +3 to −1 were calculated, in a supercell of 56 atoms whose images lie 11.5 Å apart. There, at one mean-value k-point, away from Γ, VASP relaxed 17 defect structures with PBEsol, and then, with r²SCAN, the best at each charge that the defect held. A relaxation stops, often at its first step in the second functional, once it is predicted to gain under 4 meV more in the first or 8 meV in the second, and that gain is counted. One that runs out of steps may have up to 50 meV left. The size correction (after Kumagai and Oba) uses a static permittivity of 8.1 to 8.2 by axis.", "N₂ is taken as no richer than at 1000 K and 1 bar, and all else is at 0 K.", "The remaining notes are on the crystal's structure and ground state.", "r²SCAN puts Cu's and Ag's filled d levels too high, so such a compound's gap is typically 0.6 to 1.1 eV too narrow, and can close."], "caution": "Some of these results are doubtful; see the notes after them.", "values": {"host_band_gap_eV": 3.56, "stable_charges": [0, -1], "further_charges_may_be_stable": true, "transition_levels": [{"charges": "0/-1", "above_valence_band_eV": 0.95, "below_conduction_band_eV": 2.61, "kind": "hole localised at the defect"}], "formation_energy_with_fermi_level_at_valence_band_top_eV": {"+2": 3.29, "+1": 3.71, "0": 2.89, "-1": 3.84}, "formation_energy_with_fermi_level_in_mid_gap_eV": 2.06, "growth_for_these_energies": {"favours_the_defect": "most", "chemical_potentials_from_elements_at_0_K_eV": {"N": -1.03, "S": -0.33}, "in_equilibrium_with": ["N₂ gas at 1000 K and 1 bar", "solid SiS₂ from the Materials Project", "solid Si₃N₄ from the Materials Project"]}, "unpaired_electrons": {"0": 1, "-1": 0}, "capture_of_a_carrier": {"charge_before": 0, "captures": "electron", "zero_phonon_line_eV": 2.61, "relaxation_energy_eV": 0.41, "mean_phonon_energy_meV": 57, "huang_rhys_factor": 7.1, "classical_barrier_to_nonradiative_capture_eV": 2.99, "emission_peak_if_radiative_eV": 2.2, "emission_width_at_300_K_eV": 0.4}}, "structure": {"cell": {"a": 5.735, "c": 9.425}, "sites": [["Ag", "2a", 0, 0, 0], ["Ga", "2b", 0, 0, 0.5], ["Si", "2c", 0, 0.5, 0.25], ["S", "8g", 0.2093, 0.253, 0.3617]], "relaxed_in": "r²SCAN", "starting_structure": "a calculated one from the Alexandria database"}, "ground_state": {"method": "r²SCAN", "program": "our DFT code", "energy_above_hull_meV_per_atom": 0, "magnetic_order": "none"}, "notes_on_the_results": {"notes": ["Aligned by the mean electrostatic potential, HSE06's valence-band top lies 0.53 eV below r²SCAN's, and its conduction-band bottom 0.21 eV above r²SCAN's, whose gap is 2.82 eV with the supercell's settings. Unless it is said below, a deep level stays put while those edges move, so its depth changes by that edge's shift.", "At the level (0/−1) the hole is localised on and around one N (one with 1 Ag, 1 Ga and 1 Si neighbours). Its energy is taken from the orbital that it empties, in the distorted cell with that orbital filled, since r²SCAN would spread it out, and moves with the valence-band top from r²SCAN to HSE06. It isn't known whether the defect can turn positive, since no starting structure put a second hole into the first one's distortion.", "At a charge of −1, it has 1 Si at 1.66 Å, 1 Ga at 1.84 Å and 1 Ag at 2.23 Å, where S had 1 Si at 2.13 Å, 1 Ga at 2.29 Å and 1 Ag at 2.55 Å, and lies 0.4 Å off the site. At a charge of 0 the defect has the localised hole. 45% of its orbital is on one N, with 26% on one Ag and 7% on one S nearby. The N's bond to Si, of 1.66 Å, lengthens by 0.06 Å, its bond to Ga, of 1.84 Å, lengthens by 0.07 Å, and its bond to Ag, of 2.23 Å, shortens by 0.05 Å.", "At a charge of 0 the defect can capture an electron from the conduction-band bottom, which frees 2.61 eV. The atoms then move, by 2.6 amu^½ Å in mass-weighted distance, and give 0.41 eV to phonons, so the emission peaks at 2.20 eV. Of that relaxation, 0.11 eV is the correction for the cell's size, mostly for the ions' polarisation beyond it. The motion and its forces are only those within the cell. By the forces that set off that motion, the phonons' mean energy is 57 meV, and so the Huang–Rhys factor is 7.1. That makes the band 0.36 eV wide at half its height in the cold, and 0.40 eV at 300 K. The two states' parabolas cross 3.0 eV up, which is the classical barrier to capture without light. Any error in HSE06's gap passes into these energies. Stiff modes rule the phonons' mean energy, so the Huang–Rhys factor is a lower bound. In our tests in GaN, this method's emission peaks were 0.15 to 0.9 eV too low.", "With the Fermi level at the valence-band top, the formation energy is 4.70 eV at a charge of +3. By these runs that charge is never stable, and in a larger cell the defect may not keep it.", "Only the nearest neighbours are listed, so longer bonds may be left out. HSE06 often makes so wide a gap too narrow, by a few tenths of an eV or, in the widest, by over 2 eV, so levels may lie further from one edge or both than is given, and one just inside the true gap may be missed. The edges' error also passes into the formation energies of charged states, and of those with a shallow or localised carrier."]}, "run_times": {"this_property": ["Our DFT code, r²SCAN single point (7 atoms, 4×4×4 k-mesh): 6 s on 4 vCPUs (AMD EPYC).", "Our DFT code, HSE06 single point with band energies (7 atoms, 4×4×4 k-mesh, bands at 3 k-points): 27 s on 16 vCPUs (AMD EPYC).", "Our DFT code, r²SCAN single point with band energies (7 atoms, 5×5×5 k-mesh, bands at 4 k-points): 7 s on 4 vCPUs (AMD EPYC).", "Our DFT code, r²SCAN DFPT Γ-point phonons, permittivity and Born charges with their ground state (7 atoms, 4×4×4 k-mesh, further k-points of its own for the field's response): 15 s on 16 vCPUs (AMD EPYC).", "pydefect, finite-size charge corrections, 23 runs: 2 s each on 4 vCPUs (Intel Xeon), summing to 46 s.", "Its runs, timed or not, include those on the perfect crystal, and any on an element, but not those behind its hull of competing phases."]}}